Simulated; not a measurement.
{"formula": "KCdF3", "space_group": "Pnma", "property": "electric field gradients and quadrupole couplings", "method": {"name": "r²SCAN", "program": "dft", "known_error": "In our tests on 74 crystals, 83 quadrupole couplings of various elements lay typically 10% from the measured ones, and within 25% four times in five, though small ones can be far off."}, "notes": ["The gradients are for atoms at rest. Vzz is the tensor's principal value of largest size. A coupling is the size of eQVzz/h, for the isotope's tabulated quadrupole moment Q (Stone, IAEA, INDC(NDS)-0833, 2021). A site's number counts its element's sites in the structure's order.", "The remaining notes are on the crystal's structure and ground state.", "The gap of a halide in r²SCAN is typically 25 to 35% too narrow, by our tests."], "caution": "Some of these results are doubtful; see the notes after them.", "values": {"sites": {"K": {"Vzz_1e21_V_per_m2": -1.11, "asymmetry": 0.38, "Vzz_axis": "at 52° to its shortest bond (to F)", "isotope": "39K", "quadrupole_coupling_size_MHz": 1.62, "highest_NQR_line_MHz": 0.831}, "Cd": {"Vzz_1e21_V_per_m2": 0.6, "asymmetry": 0.99}, "F1": {"Vzz_1e21_V_per_m2": 7.66, "asymmetry": 0.09}, "F2": {"Vzz_1e21_V_per_m2": 7.51, "asymmetry": 0.01}}}, "structure": {"cell": {"a": 6.178, "b": 8.632, "c": 6.064}, "sites": [["K", "4c", 0.0436, 0.25, 0.4894], ["Cd", "4a", 0, 0, 0], ["F", "4c", 0.4753, 0.25, 0.5798], ["F", "8d", 0.2088, 0.5422, 0.707]], "relaxed_in": "r²SCAN", "starting_structure": "a measured one from the Crystallography Open Database"}, "ground_state": {"method": "r²SCAN", "program": "dft", "energy_above_hull_meV_per_atom": 0, "magnetic_order": "none"}, "notes_on_the_results": {"notes": ["Where the asymmetry is near 1, Vzz's sign and axis say little."]}, "run_times": {"this_property": ["r²SCAN single point with electric field gradients (20 atoms, 108 k-points): 20 s on 4 vCPUs (AMD EPYC)."]}}